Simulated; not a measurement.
{"formula": "CeEuAgTe3", "space_group": "Cmcm", "property": "Mössbauer parameters", "of": {"nucleus": "151Eu"}, "method": {"name": "r²SCAN+rVV10", "program": "dft", "known_error": "In our tests its isomer shifts missed 26 measured ones by 1.3 mm/s on average, of a range of 14."}, "notes": ["The parameters are for atoms at rest. Velocities are for the γ ray of 21.54 keV. The coupling is eQVzz, for the ground level's tabulated quadrupole moment Q of +903 mb (Stone, IAEA, INDC(NDS)-0833, 2021).", "The isomer shift is against EuF₃, from the density at the nucleus by a straight line that is fitted to the measured shifts of 26 sites. It spreads the shifts of Eu(II) about half as widely again as they are measured. For Eu(III) it has held only in oxides and a fluoride. Beside Cl and Br, r²SCAN left that ion partly divalent, and its shift 4 mm/s too low. We haven't compared this nucleus's calculated couplings with measured ones.", "Spin–orbit coupling is left out, which can move the gradients at and beside Ce, Eu and Te. In our tests it moved some heavy elements' by next to nothing, and Bi's in Bi₂Se₃ by over half.", "The gradients are those of the magnetic state, whose order, uneven filling of the orbitals or slight distortion can give a site a gradient or an asymmetry that the structure's symmetry forbids.", "The remaining notes are on the crystal's structure and ground state.", "r²SCAN leaves the 4f electron of trivalent Ce at the Fermi level, which can make an insulator a metal. A partly filled 4f shell has several states in r²SCAN, and a calculation can end in one that is up to 0.1 eV per atom above the lowest. r²SCAN can make the volume of a compound of divalent Eu 5% too small.", "r²SCAN puts europium's filled 4f states too high, so the real gap may be much wider than r²SCAN's.", "The ground state's two gaps alone don't show whether spin–orbit coupling has inverted the bands.", "With spin–orbit coupling a gap in r²SCAN+rVV10 is usually too narrow, unless the bands are inverted, so it needn't be nearer the real one than the gap without.", "r²SCAN+rVV10 can choose the wrong magnetic order, or give one to a crystal that really has none."], "caution": "The crystal's structure or ground state is in some doubt; see the notes after the results.", "structure": {"cell": {"a": 4.45, "b": 14.597, "c": 11.62}, "sites": [["Ag", "4c", 0, 0.4752, 0.25], ["Ce", "4a", 0, 0, 0], ["Eu", "4c", 0, 0.7594, 0.25], ["Te", "4c", 0, 0.0937, 0.25], ["Te", "8f", 0, 0.3521, 0.0664]], "relaxed_in": "r²SCAN+rVV10", "starting_structure": "a calculated one from the Open Quantum Materials Database"}, "values": {"sites": {"Eu": {"isomer_shift_mm_per_s": -13.1, "quadrupole_coupling_mm_per_s": -7.75, "Vzz_1e21_V_per_m2": -6.17, "asymmetry": 0.05, "Vzz_axis": "along a"}}}, "ground_state": {"method": "r²SCAN+rVV10", "program": "dft", "energy_above_hull_meV_per_atom": 10, "magnetic_order": "ferromagnetic", "kind_of_order_is_decided_in_this_method": false}, "notes_on_the_results": {"notes": ["No hyperfine field is given, since in our tests at Eu and Gd its contact part was 3 to 8 times the whole measured field.", "The remaining notes are on the crystal's structure and ground state.", "The magnetic order is undecided, since the states that were compared may fill their orbitals differently."]}, "run_times": {"this_property": ["r²SCAN+rVV10 single point with electric field gradients (12 atoms, 120 k-points, spin-polarised): 1.8 min on 16 vCPUs (Intel Xeon)."]}}